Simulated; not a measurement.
{"formula": "Ta2VW3", "space_group": "P4/mmm", "property": "orbital make-up of the electronic states", "method": {"name": "r²SCAN, with Löwdin's projections of the states", "program": "our DFT code", "known_error": "In our tests on 61 crystals, our DFT code and VASP agreed within 0.05 eV on a centre and 1 point on a share nine times in ten, but another choice of orbitals often changes a share by 10 to 60% of itself, and typically moves a centre by 0.1 eV, or by 0.3 for an early metal's d and 0.7 for a metal's p."}, "notes": ["Our DFT code projects the states on free atoms' orbitals, made orthogonal by Löwdin's method, and our own script averages over energy, so counts and shares are approximate.", "A shell's centre is the mean energy of the middle 80% of its filled states, over all its element's atoms, and its marks are the means around their 10% and 90% points. Its count includes its share of the bonds, so a formally empty shell has one too.", "Energies are from the Fermi level, and states are counted down to −17 eV. A shell may have gaps between its marks, so its centre is a mean and needn't be a level. Weight in a distant band can pull a mark far out, and the centre too.", "Densities of states are of both spins, and are converged to about 5%, except beside narrow peaks and in dips. Those at the Fermi level are averaged over about 0.1 eV, so beside a steep edge they take in its tail.", "The rest of the states lies in shells that aren't named, such as most elements' outer s, or in no orbital, as between the atoms. Most metals' empty p shells aren't projected on, so their neighbours' counts and shares take in part of that weight.", "These states are calculated without spin–orbit coupling, which would split Ta 5d and W 5d."], "values": {"filled_shells": {"Ta 5d": {"electrons_per_atom": 4.0, "centre_eV": -2.2, "lower_mark_eV": -4.4, "upper_mark_eV": -0.5}, "V 3d": {"electrons_per_atom": 3.9, "centre_eV": -1.5, "lower_mark_eV": -3.6, "upper_mark_eV": -0.3}, "W 5d": {"electrons_per_atom": 5.0, "centre_eV": -2.08, "lower_mark_eV": -4.2, "upper_mark_eV": -0.5}}, "states_at_the_fermi_level_per_eV_per_atom": 0.79, "mean_states_per_eV_per_atom_in_ranges_from_the_fermi_level": {"−1.5 to 0 eV": 1.32, "−0.3 to 0 eV": 0.97, "0 to 0.3 eV": 0.58, "0 to 1.5 eV": 0.42}, "shares_at_the_fermi_level_percent": {"W 5d": 45, "Ta 5d": 22, "V 3d": 19, "the rest": 14}, "states_at_the_fermi_level_per_eV_per_atom_of_its_element": {"Ta 5d": 0.51, "V 3d": 0.9, "W 5d": 0.72}}, "structure": {"cell": {"a": 3.178, "c": 9.532}, "sites": [["Ta", "2g", 0, 0, 0.3295], ["V", "1a", 0, 0, 0], ["W", "1d", 0.5, 0.5, 0.5], ["W", "2h", 0.5, 0.5, 0.1566]], "relaxed_in": "r²SCAN", "starting_structure": "a calculated one from the Alexandria database"}, "ground_state": {"method": "r²SCAN", "program": "our DFT code", "energy_above_hull_meV_per_atom": 70, "magnetic_order": "none"}, "notes_on_the_results": {"notes": ["Within 1.5 eV of the Fermi level the density of states, per eV and atom and averaged over about 0.1 eV, is highest (1.75) at −0.70 eV. It stays above half of that from −2.38 to −0.08 eV, which reaches beyond those 1.5 eV. Within 1.5 eV of the Fermi level it is lowest (0.32) at +0.55 eV."]}, "run_times": {"this_property": ["Our DFT code, r²SCAN single point with density of states (6 atoms, 484 k-points, 3,087-point k-mesh for the density of states): 27 s on 4 vCPUs (AMD EPYC)."]}}